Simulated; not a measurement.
{"formula": "K2AuP", "space_group": "Cmcm", "property": "point defect", "of": {"defect": "interstitial H"}, "method": {"name": "r²SCAN+rVV10 supercell at one k-point, searched from several starting structures in PBEsol, corrected for its size, and set against HSE06's band edges", "program": "VASP 6.6.1, with our DFT code for the band edges and the permittivity, and pydefect 0.10.1 for the correction", "known_error": "Hydrogen's levels were 0.07 eV from measured ones on average in eight semiconductors; formation energies were 0.5 eV off for Schottky and Frenkel pairs, nearly all in halides, and a like calculation of neutral oxygen vacancies was 0.8 eV off."}, "notes": ["Charges from +1 to −1 were calculated, in a supercell of 48 atoms whose images lie 9.7 Å apart. There, at one mean-value k-point, away from Γ, VASP relaxed twelve defect structures with PBEsol, and then, with r²SCAN+rVV10, the best at each charge that the defect held. A relaxation stops, often at its first step in the second functional, once it is predicted to gain under 4 meV more in the first or 8 meV in the second, and that gain is counted. One that runs out of steps may have up to 50 meV left. The size correction (after Kumagai and Oba) uses a static permittivity of 7.5 to 15.5 by axis.", "H₂ is taken as no richer than at 1000 K and 1 bar, and all else is at 0 K.", "Only its likeliest places were calculated, so a lower one may have been missed. Only the nearest neighbours are listed, so longer bonds may be left out.", "The remaining notes are on the crystal's structure and ground state.", "The gap in r²SCAN+rVV10 is typically 20 to 30% too narrow, by our tests."], "caution": "Some of these results are doubtful; see the notes after them.", "structure": {"cell": {"a": 9.68, "b": 7.396, "c": 6.086}, "sites": [["K", "8g", 0.1716, 0.3541, 0.25], ["Au", "4a", 0, 0, 0], ["P", "4c", 0, 0.7485, 0.25]], "relaxed_in": "r²SCAN+rVV10", "starting_structure": "a measured one from the Crystallography Open Database"}, "values": {"host_band_gap_eV": 1.49, "stable_charges": [1, -1], "further_charges_may_be_stable": true, "transition_levels": [{"charges": "+1/-1", "above_valence_band_eV": 1.31, "below_conduction_band_eV": 0.18}], "formation_energy_with_fermi_level_at_valence_band_top_eV": {"+1": 0.23, "-1": 2.85}, "formation_energy_with_fermi_level_in_mid_gap_eV": 0.98, "growth_for_these_energies": {"favours_the_defect": "most", "chemical_potentials_from_elements_at_0_K_eV": {"H": -0.71}, "in_equilibrium_with": ["H₂ gas at 1000 K and 1 bar"]}}, "ground_state": {"method": "r²SCAN+rVV10", "program": "our DFT code", "energy_above_hull_meV_per_atom": 0, "magnetic_order": "none"}, "notes_on_the_results": {"notes": ["Aligned by the mean electrostatic potential, HSE06's valence-band top lies 0.30 eV below r²SCAN+rVV10's, and its conduction-band bottom 0.08 eV above r²SCAN+rVV10's, whose gap is 1.11 eV with the supercell's settings. These values leave out spin–orbit coupling, which narrows the ground state's gap by 0.10 eV. Unless it is said below, a deep level stays put while those edges move, so its depth changes by that edge's shift.", "The level (+1/−1) is where those two charges cross, but the charge 0 may be stable between them, since the search for a trapped electron found only one that has at most a quarter of its orbital on any one atom, and whose depth this method can't give. The charge of −1 may not be stable at all, since the state at a charge of 0 may lie lower.", "At a charge of +1, it has 1 P at 1.44 Å. At a charge of −1, it has 1 Au at 1.90 Å and 3 K at 2.36 to 2.72 Å.", "These further numbers aren't settled. A state at a charge of 0 isn't counted, since a carrier might trap itself more deeply. If it is counted, then by r²SCAN+rVV10's own states, at +1, 0 and −1, (+1/0) lies 0.16 eV inside the conduction band. A carrier in a wide orbital is counted from its band edge there, and moves with it from r²SCAN to HSE06. The energy of an electron in a wide orbital depends on the cell. At its one k-point, the perfect crystal's lowest empty level lies 0.54 eV above the conduction-band bottom. At a charge of 0 the search for a trapped electron found one that is bound by 0.06 eV, but only 12% of it lies on its leading atom. The distortion that traps the electron costs 0.60 eV, so that its light would peak at 0.82 eV."]}, "run_times": {"this_property": ["Our DFT code, r²SCAN single point, 2 runs (8 atoms): 8 s (48 k-points) and 9 s (180 k-points) on 4 vCPUs (AMD EPYC).", "Our DFT code, r²SCAN single point with band energies, 2 runs (8 atoms, 48 k-points): 8 s (bands at 8 k-points) and 9 s (bands at 70 k-points) on 4 vCPUs (AMD EPYC).", "Our DFT code, HSE06 single point with band energies (8 atoms, 105 k-points, bands at 1 k-point): 71 s on 16 vCPUs (AMD EPYC).", "Our DFT code, r²SCAN single point with band energies (8 atoms, 105 k-points, bands at 4 k-points): 8 s on 4 vCPUs (AMD EPYC).", "Our DFT code, r²SCAN DFPT Γ-point phonons, permittivity and Born charges with their ground state (8 atoms, 5×5×5 k-mesh, further k-points of its own for the field's response): 44 s on 16 vCPUs (AMD EPYC).", "pydefect, finite-size charge corrections, 17 runs: 2 to 4 s each on 4 vCPUs (AMD EPYC), summing to 45 s.", "Its runs, timed or not, include those on the perfect crystal, and any on an element, but not those behind its hull of competing phases."]}}